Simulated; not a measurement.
{"formula": "LaMg2P2", "space_group": "P-3m1", "property": "relaxed structure and formation energy", "method": {"name": "r²SCAN", "program": "dft", "known_error": "On compounds other than oxides and halides in our tests, it missed measured formation enthalpies by 0.06 eV per atom and volumes by 1.6% on average. Its competing phases and elements may have used one too. Put on one zero, their energies agreed within 0.13 meV per atom in nine of ten, but about one magnetic run in fifty ended in another state."}, "notes": ["A learned potential took the relaxation's first steps, and DFT finished it. No distortion of lower symmetry was looked for, except any that an order of spins or orbitals brings, so the crystal may be unstable against one.", "The hull is built from a list of measured and predicted phases of these elements, in the same method. Most of those were relaxed by a learned potential and then loosely by DFT, which in a few left the potential's cell as it was.", "The states at the Fermi level are averaged over about 0.1 eV.", "The formation energy is relative to double hcp La, hcp Mg and black P (measured enthalpies usually start from red P or else from white P, which lies higher).", "Our list of phases has no other structure of this formula, so none was compared."], "values": {"formation_energy_eV_per_atom": -1.153, "energy_above_hull_meV_per_atom": 0, "cohesive_energy_eV_per_atom": 3.98, "band_gap_eV": 0.0, "states_at_fermi_level_per_eV_per_atom": 0.33, "unenhanced_sommerfeld_coefficient_mJ_per_K2_per_mol_of_atoms": 0.78, "density_g_per_cm3": 3.71, "volume_Å3_per_atom": 22.34, "magnetic_order": "none", "dimensions_of_bonding": 3, "is_polar": false, "nearest_neighbours_Å": {"Mg–P": 2.57, "La–P": 3.09}, "neighbours": {"La": "6 P at 3.09 Å and 6 Mg at 3.59 Å [LaP₆ octahedron]", "Mg": "4 P (3 at 2.57 and 1 at 2.64 Å), 3 Mg at 3.10 Å and 3 La at 3.59 Å [MgP₄ tetrahedron]", "P": "4 Mg (3 at 2.57 and 1 at 2.64 Å) and 3 La at 3.09 Å"}, "lowest_mixture_of_other_formulas": [{"formula": "Mg3P2", "space_group": "Ia-3", "share_of_atoms": 0.5, "formation_energy_eV_per_atom": -0.824, "structure_is_from": "the Materials Project"}, {"formula": "LaP", "space_group": "Fm-3m", "share_of_atoms": 0.4, "formation_energy_eV_per_atom": -1.823, "structure_is_from": "the Materials Project"}, {"formula": "Mg", "share_of_atoms": 0.1}], "energy_above_that_mixture_meV_per_atom": -12}, "structure": {"cell": {"a": 4.255, "c": 7.122}, "sites": [["La", "1a", 0, 0, 0], ["Mg", "2d", "1/3", "2/3", 0.3671], ["P", "2d", "1/3", "2/3", 0.7375]], "relaxed_in": "r²SCAN", "before_relaxation": {"source": "a calculated one from the Open Quantum Materials Database", "space_group": "P-3m1", "cell": {"a": 4.255, "c": 7.096}, "sites": [["La", "1a", 0, 0, 0], ["Mg", "2d", "1/3", "2/3", 0.3662], ["P", "2d", "1/3", "2/3", 0.7399]]}}, "notes_on_the_results": {"notes": ["Through its 6 P, La shares edges with 6 La and 6 Mg, and corners with 12 Mg. Through its 4 P, Mg shares edges with 3 La and 3 Mg, and corners with 6 La and 6 Mg (Mg–P–Mg 112°).", "The relaxed crystal is itself among the listed phases, one from OQMD.", "No lower state came from starting with parallel or opposed spins."]}, "run_times": {"relaxation_and_ground_state": ["The learned potential PET-MAD, first guess at the structure, which DFT may not use (5 atoms): 11 s on 4 vCPUs (Intel Xeon).", "r²SCAN single point, 8 runs: from 5 s (5 atoms, 384 k-points, light settings) to 13 s (5 atoms, 972 k-points) on 4 vCPUs (AMD EPYC), summing to 63 s.", "r²SCAN single point, 2 runs (10 atoms, spin-polarised, light settings): 7 s (160 k-points) and 8 s (256 k-points) on 16 vCPUs (AMD EPYC).", "r²SCAN relaxation (5 atoms, 450 k-points, 4 steps): 14 s on 4 vCPUs (AMD EPYC).", "r²SCAN single point with band energies (5 atoms, 450 k-points, bands at 238 k-points): 10 s on 4 vCPUs (AMD EPYC).", "Together these used 11 vCPU-minutes."]}}